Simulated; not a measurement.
{"formula": "SrBi2Ta2O9", "space_group": "Cmc2_1", "property": "a dopant's or impurity's charge states, levels and formation energy", "of": {"defect": "P on O's site", "site": ["O", "8b", 0.1567, 0.317, 0.4776]}, "series": ["Guests on O's site in SrBi2Ta2O9 (Cmc2_1)", "P on O's site in different crystals"], "results": {"r²SCAN": {"method": {"name": "r²SCAN supercell at one k-point, searched from several starting structures in PBEsol, corrected for its size, and set against HSE06's band edges, with the energies of the states that are stable or nearly so from a larger supercell of 252 atoms", "program": "VASP 6.6.1 for the supercells and the alignment of the band edges, and our DFT code for the host's permittivities, gap in HSE06 and competing phases, with our own scripts for the search, the relaxations and the size correction", "known_error": "As it's run here, 23 levels of single acceptors were 0.20 eV from measured ones on average, or 48% of their mean depth, and mostly too deep. It gave no value for 1 more, which may be the harder ones. The tests of the method as it's run here weren't blind: the calculation, and our rules for which values count, were refined after results on those cases had been seen, though nothing was fitted to them. With earlier builds and no larger supercell, a blind test missed our pass mark on 15 acceptors, whose depths were 0.20 eV from measured ones on average (75% of the mean depth), and mostly too large. Formation energies were checked only for 8 interstitial 3d metals in Si, and were 0.43 eV (16%) from measured ones on average, and mostly too low.", "formation_energies": "They are VASP's, all lowered by 0.27 eV, which is our DFT code's difference from it on single points at a charge of +7, each with its own elements. That is because VASP's PAW files here are lighter. At a charge of −1 the shifted energy still lies about 0.17 eV below our DFT code's."}, "values": {"host_band_gap_in_HSE06_eV": 3.77, "stable_charges": [7, -1], "transition_levels": [{"charges": "+7/-1", "above_valence_band_eV": 3.17, "below_conduction_band_eV": 0.6}], "formation_energy_with_fermi_level_at_valence_band_top_eV": {"+7": -15.64, "-1": 9.69}, "formation_energy_with_fermi_level_in_mid_gap_eV": -2.46, "growth_for_these_energies": {"favours_the_defect": "most", "chemical_potentials_from_elements_at_0_K_eV": {"P": -3.95, "O": -2.25}, "in_equilibrium_with": ["elemental Bi", "solid BiTaO₄ from the Materials Project", "solid Sr₃(PO₄)₂ from the Materials Project", "solid SrTa₂O₆ from the Materials Project"]}}, "bader_charges": {"method": "Bader's partition of r²SCAN's density in our DFT code, on VASP's structures and spins, in units of e. They are usually much smaller than formal charges.", "by_the_cell's_charge": {"+7": {"guest": 3.89, "atom_that_it_replaces": -1.25, "nearest_neighbours": [{"element": "O", "count": 4, "mean_charge": -1.51, "in_the_perfect_crystal": -1.23}]}, "−1": {"guest": -1.16, "atom_that_it_replaces": -1.25, "nearest_neighbours": [{"element": "Bi", "count": 2, "mean_charge": 1.77, "in_the_perfect_crystal": 1.98}, {"element": "Ta", "count": 1, "mean_charge": 2.82, "in_the_perfect_crystal": 3.02}]}}}, "second_code": {"method": "Our DFT code repeated the stable states in r²SCAN as single points on VASP's structures and spins, with its own PAW files and its own energies of the elements. It then searched each for a lower electronic state, with the spin free and the atoms held. The structures, the band edges, any change in a larger supercell and any hydrogen-like estimate are taken from the first calculation, so those aren't checked.", "levels_above_valence_band": {"(+7/−1)": {"VASP_eV": 3.17, "dft_eV": 3.19, "difference_as_percent_of_the_gap": 0.6}}, "formation_energy_from_the_elements_in_mid_gap": {"VASP_eV": -3.89, "dft_eV": -4.16, "difference_as_percent": -6.9}, "search_by_charge": {"+7": "It found no state more than 0.05 eV lower.", "−1": "It found no state more than 0.05 eV lower."}}}, "HSE06": {"method": {"name": "HSE06 supercell at one k-point, with the atoms relaxed from where r²SCAN left them after a search in PBEsol, and also from where the other hybrid did, and corrected for its size, with r²SCAN's changes of energy in a larger supercell of 252 atoms", "program": "Our DFT code, after the semilocal runs in VASP 6.6.1, with our own scripts for the search, the relaxations and the size correction", "known_error": "As it's run here, 22 levels of single acceptors were 0.12 eV from measured ones on average, or 29% of their mean depth. It gave no value for 2 more, which may be the harder ones. The tests of the method as it's run here weren't blind: the calculation, and our rules for which values count, were refined after results on those cases had been seen, though nothing was fitted to them."}, "values": {"host_band_gap_eV": 3.76, "stable_charges": [7, -1], "transition_levels": [{"charges": "+7/-1", "above_valence_band_eV": 3.23, "below_conduction_band_eV": 0.53}]}}, "DD-RSH-CAM": {"method": {"name": "DD-RSH-CAM supercell at one k-point, with the atoms relaxed from where r²SCAN left them after a search in PBEsol, and corrected for its size, with r²SCAN's changes of energy in a larger supercell of 252 atoms", "program": "Our DFT code, after the semilocal runs in VASP 6.6.1, with our own scripts for the search, the relaxations and the size correction", "known_error": "As it's run here, 20 levels of single acceptors were 0.53 eV from measured ones on average, or 122% of their mean depth, and mostly too deep. We count that as a miss. It gave no value for 4 more, which may be the harder ones. The tests of the method as it's run here weren't blind: the calculation, and our rules for which values count, were refined after results on those cases had been seen, though nothing was fitted to them."}, "values": {"stable_charges": null, "transition_levels": null}}}, "formation_energy_from_the_elements_in_mid_gap": {"about": "The guest comes from its element at 0 K, and any atom that it replaces returns to its own, so no compound limits their chemical potentials. The Fermi level is in the middle of HSE06's gap, and each method has its own lowest charge there. The elements have r²SCAN's structures and magnetic orders in each method, but for weak moments and moves worth under 0.05 eV, and any change that r²SCAN found in a larger supercell is added in each. Unless it's noted otherwise, the r²SCAN and rev-vdW-DF2 values are VASP's, shifted by our DFT code's difference from it on single points in r²SCAN. The HSE06 value comes from the same code and supercells as its levels, with no dispersion forces. The rev-vdW-DF2 value comes from single points in VASP on r²SCAN's structures and spins, at each charge within 0.5 eV of the lowest in r²SCAN. HSE06's and rev-vdW-DF2's formation energies haven't been checked against measurements. The shift of VASP's values is 0.27 eV downwards.", "r²SCAN": {"program": "VASP, shifted towards our DFT code", "charge": 7, "energy_eV": -4.16}, "HSE06": {"program": "our DFT code", "charge": 7, "energy_eV": -4.75, "by_charge_with_fermi_level_at_valence_band_top_eV": {"+7": -17.9, "−1": 7.94}}, "rev-vdW-DF2": {"program": "VASP, shifted towards our DFT code", "charge": 7, "energy_eV": -3.33}, "agreement": {"on_the_sign": "they agree", "spread_eV": 1.42, "spread_as_percent_of_the_mean_size": 35}}, "explaining_quantities": {"about": "These are for the first supercell, and the charges that came out stable, except those whose energy is only an estimate. Each functional relaxes from the last one's structure, and stops once it's predicted to gain under 8 meV more (16 in r²SCAN, after its first step), so distances may be a few hundredths of an Å off its own minimum, or still the last one's. One k-point can split bonds that should be equal, by as much as 6% for a soft centre in a narrow gap, and so a splitting of that size doesn't show a real distortion. A guest's move off its site may be false too. Orbitals are Kohn–Sham ones at the supercell's one k-point, which misses the band edges, and count from that functional's own valence-band top with no correction for the cell's charge, so they aren't transition levels. The nearest atoms needn't all be bonded.", "host_band_edges_on_r²SCAN's_structure_with_the_mean_potentials_aligned": {"r²SCAN": {"valence_band_top_eV": 0.0, "conduction_band_bottom_eV": 2.92}, "HSE06": {"valence_band_top_eV": -0.57, "conduction_band_bottom_eV": 3.2}}, "host_static_permittivity_in_r²SCAN_principal_values": [65.8, 75.7, 85.4], "r²SCAN": {"moments_and_shares": "within VASP's atomic spheres", "nearest_atoms_of_the_replaced_atom_Å": {"Ta": [1.89]}, "by_charge": {"+7": {"nearest_atoms_Å": {"O": [1.54, 1.55, 1.55]}, "guest_off_its_site_Å": 1.6, "largest_move_of_a_host_atom_Å": 3.04, "the_cell's_moment_μB": 0, "highest_filled_orbital": {"eV": -0.1, "percent_on_the_guest": 0}, "lowest_empty_orbital": {"eV": 3.36, "percent_on_the_guest": 0}}, "-1": {"nearest_atoms_Å": {"Ta": [2.39], "Bi": [2.69, 2.71], "O": [2.92, 2.95, 2.99]}, "guest_off_its_site_Å": 0.59, "largest_move_of_a_host_atom_Å": 0.3, "the_cell's_moment_μB": 0, "highest_filled_orbital": {"eV": 1.23, "percent_on_the_guest": 31}, "lowest_empty_orbital": {"eV": 3.21, "percent_on_the_guest": 0}}}}, "HSE06": {"moments_and_shares": "Hirshfeld's and Voronoi's, in our DFT code", "nearest_atoms_of_the_replaced_atom_Å": {"Ta": [1.88]}, "by_charge": {"+7": {"nearest_atoms_Å": {"O": [1.54, 1.54, 1.55]}, "guest_off_its_site_Å": 1.63, "largest_move_of_a_host_atom_Å": 3.0, "the_cell's_moment_μB": 0, "highest_filled_orbital": {"eV": -0.1, "percent_on_the_guest": 0}, "lowest_empty_orbital": {"eV": 4.24, "percent_on_the_guest": 0}}, "-1": {"nearest_atoms_Å": {"Ta": [2.42], "Bi": [2.65, 2.65, 3.0], "O": [2.94, 2.98, 2.98, 2.99]}, "guest_off_its_site_Å": 0.69, "largest_move_of_a_host_atom_Å": 0.3, "the_cell's_moment_μB": 0, "highest_filled_orbital": {"eV": 1.34, "percent_on_the_guest": 42}, "lowest_empty_orbital": {"eV": 4.07, "percent_on_the_guest": 0}}}}}, "structure": {"host": {"relaxed_in": "r²SCAN", "relaxed_by": "our DFT code", "cell": {"a": 25.143, "b": 5.553, "c": 5.558}, "sites": [["Sr", "4a", 0, 0.2478, 0], ["Bi", "8b", 0.1999, 0.2819, 0.0875], ["Ta", "8b", 0.0833, 0.2521, 0.4973], ["O", "4a", 0, 0.2068, 0.4833], ["O", "8b", 0.0675, 0.4914, 0.7453], ["O", "8b", 0.0836, 0.0127, 0.2263], ["O", "8b", 0.1567, 0.317, 0.4776], ["O", "8b", 0.2503, 0.0204, 0.2961]], "starting_structure": "a measured one from the Crystallography Open Database"}, "defect_in_r²SCAN": {"supercell_vectors_Å": [[0.0, 0.0, -11.117], [0.0, 11.105, -5.558], [12.571, -2.776, 0.0]], "the_16_nearest_atoms_from_the_guest_by_charge_Å": {"+7": [["O", -1.52, 0.09, 0.11], ["O", 0.57, 1.42, -0.17], ["O", 0.4, -0.85, -1.23], ["O", 0.63, -0.65, 1.26], ["Bi", 2.9, -0.24, 0.62], ["Bi", -0.96, 0.0, -3.14], ["Bi", -0.78, 3.22, 0.47], ["Bi", -0.69, -3.26, 0.58], ["Ta", -3.56, -0.13, 0.11], ["Bi", -0.65, 0.08, 3.63], ["O", -1.49, 2.35, 2.67], ["O", 3.06, -2.37, 0.09], ["Bi", 1.85, -2.63, -2.33], ["O", -3.43, -1.44, -1.39], ["O", -1.57, 2.24, -2.9], ["O", -3.45, -1.61, 1.37]], "-1": [["Ta", -2.37, -0.04, -0.27], ["Bi", 0.78, 2.56, 0.22], ["Bi", 0.8, 0.13, -2.59], ["O", 2.11, -1.38, -1.47], ["O", 2.11, 1.48, -1.43], ["O", 2.11, -1.56, 1.43], ["O", 2.19, 1.39, 1.5], ["Bi", 0.8, -2.92, 0.19], ["Bi", 0.82, 0.16, 2.93], ["O", -2.45, -1.53, 1.02], ["O", -2.25, -1.35, -1.78], ["O", -2.67, 1.31, 1.13], ["Bi", 3.27, -0.21, 0.16], ["O", -2.56, 1.4, -1.64], ["O", -0.33, 2.35, 2.4], ["O", -0.33, -3.08, 2.3]]}}}, "notes": {"on all the methods": ["Charges from +7 to −1 were calculated, in a supercell of 112 atoms whose images lie 11.1 Å apart. There, at one mean-value k-point, away from Γ, VASP relaxed 208 defect structures with PBEsol, and then, with r²SCAN, the best at each charge that the defect held. A relaxation stops, often at its first step in the second functional, once it is predicted to gain under 4 meV more in the first or 8 meV in the second (16 after its first step), and that gain is counted. One that runs out of steps may have up to 50 meV left. The size correction (after Kumagai and Oba) uses a static permittivity of 66 to 85 by axis. Of the structures in PBEsol, 16 began from random distortions on the reported site, at charges of +7 and −1, and one of these came to no usable end. Where PBEsol left other forms near the best there, the lowest few were relaxed in r²SCAN too. Last, four in PBEsol began from the best structure of a nearby charge. That stage found no clearly lower state that is counted. Each of three sites of O had its own search through the charges. The numbers here are for the site O4, on which the defect costs least in r²SCAN, to within 0.05 eV, at a charge of +7. Of the five sites that O has, only three were calculated.", "An element's sites are numbered in the order in which the structure lists them.", "Every value leaves out spin–orbit coupling, which in r²SCAN narrows the host's gap by 0.02 eV (1%).", "The host was relaxed with its symmetry kept. On a coarser k-mesh that both codes took, VASP's gap with the supercell's PAW files differs from our DFT code's in HSE06 by −0.061 eV (−1.6%), and in DD-RSH-CAM by −0.062 eV (−1.4%). The conduction-band bottom is set by our DFT code's gap, so depths below it from VASP's cells would change by as much against VASP's own.", "DD-RSH-CAM's share of exact exchange comes from the electronic permittivity in r²SCAN, and wasn't made self-consistent. Fitted to the screening in the random-phase approximation on r²SCAN's bands, its inverse range is 1.40 Å⁻¹.", "The search can still miss a lower structure. In 91 settled defects of a random sample, twelve further random starting structures at each charge that they held lowered the least energy at some Fermi level by over 0.1 eV in 11, in r²SCAN's first supercell. The median of those falls was 0.4 eV (17% of the gap), and the largest 1.9 eV. Counting unstable charges too, 27 of 424 states fell by over 0.1 eV. This record's values include no such further random structures.", "To scale any error here, 0.1 eV is 2.7% of this crystal's gap in HSE06. The tests and other runs of ours that the methods' notes cite mostly used earlier builds of the programs."], "on r²SCAN": ["Aligned by the mean electrostatic potential, HSE06's valence-band top lies 0.57 eV below r²SCAN's, and its conduction-band bottom 0.28 eV above r²SCAN's, whose gap is 2.92 eV with the supercell's settings. Unless it is said below, a deep level stays put while those edges move, so its depth changes by that edge's shift.", "With r²SCAN, VASP also relaxed the states that are stable or nearly so in a larger supercell, of 252 atoms whose images lie 15.1 Å apart, and corrected them likewise. That changed their energies by −0.28 eV at +7, −0.25 eV at +6, −0.16 eV at +5, −0.12 eV at +4, −0.19 eV at +3, +0.02 eV at +2, −0.02 eV at +1, −0.09 eV at 0 and −0.07 eV at −1. The results include those changes, while the structures are the first cell's. Any other charge takes the change of the nearest one that was repeated. Counting from the valence-band top, the first cell alone gave (+7/−1) at 3.14 eV. A still larger cell might move the formation energy by up to as much again, either way.", "The level (+7/−1) takes more than one electron at once (negative U), and there the charge +6 lies 0.54 eV higher by a hydrogen-like estimate, +5 lies 1.04 eV higher, +4 lies 1.60 eV higher by a hydrogen-like estimate, +3 lies 1.11 eV higher, +2 lies 1.69 eV higher by a hydrogen-like estimate, +1 lies 1.33 eV higher and 0 lies 1.07 eV higher.", "At a charge of −1, it has 1 Ta at 2.39 Å and 2 Bi at 2.69 to 2.71 Å, where O had 1 Ta at 1.88 Å and 2 Bi at 2.43 to 2.55 Å, and lies 0.6 Å off the site. At a charge of +7, it has 4 O at 1.54 Å, where O had 1 Ta at 1.88 Å (of which 1 Ta is now 3.56 Å away), and lies 1.6 Å off the site, and one O atom has moved 3.0 Å towards the defect's site.", "At a charge of +7 the correction for the cell's size is 1.1 eV. It takes the charge as a point, and hasn't been tested here at so high a charge, so what rests on that state is less sure than usual.", "The levels on the other sites are only for information, and are from r²SCAN's energies in the first supercell, counted from HSE06's valence-band top. On O3 it costs 4.83 eV more in mid-gap, and has (+7/+5) at 2.29 eV; (+5/−1) at 2.82 eV. On O1 it costs 9.48 eV more in mid-gap, and has (+3/+1) at 2.55 eV; (+1/−1) at 2.64 eV.", "With the Fermi level at the valence-band top, the formation energy is −8.27 eV at a charge of +5, −1.87 eV at +3, 4.69 eV at +1 and 7.59 eV at 0. By these runs those charges are never stable.", "O₂ is taken as no richer than at 1000 K and 1 bar, and all else is at 0 K. With the Fermi level less than 2.23 eV above the valence-band top its energy is below zero, so it would form until it had pushed the Fermi level back.", "In such a compound of Bi and Ta, HSE06's gap may be too wide as well as too narrow, and the levels' depths err with it. The edges' error also passes into the formation energies of charged states, and of those with a shallow or localised carrier.", "The chemical potentials rest on energies at 0 K in r²SCAN, by our DFT code, of the elements, the host and any competing phases, each relaxed within its symmetry and searched for lower magnetic states in small cells. Those phases were picked from lists of known and predicted crystals by earlier calculations and learned potentials' estimates, so one may have been missed. Unmeasured cells that seem to be only the host with a little of the guest weren't counted.", "Only the nearest neighbours are listed, so longer bonds may be left out."], "on HSE06": ["Our DFT code then relaxed the perfect cell and ten of the defect's structures in HSE06, on the same lattice. The perfect cell's atoms moved by up to 0.07 Å, which gained 0.29 eV, and the defect's structures were given the same moves beforehand. The valence-band top and the gap of 3.76 eV are HSE06's by our DFT code for the crystal's own cell, whose atoms were relaxed likewise, but on a k-mesh and with its symmetry kept. That narrowed the gap by 0.01 eV.", "At each structure's end our DFT code searched for a lower electronic state, with the net spin free. The atoms were held in that search, so it can miss a state that is lower only once they have moved. For the states that count it found none more than 0.03 eV lower.", "At a charge of +7 the defect was also relaxed from the structure and spin that it has in DD-RSH-CAM, which gave no clearly lower state that it holds tightly.", "With r²SCAN, VASP also relaxed the states that are stable or nearly so in a larger supercell, of 252 atoms whose images lie 15.1 Å apart, and corrected them likewise. That changed their energies by −0.28 eV at +7, −0.25 eV at +6, −0.16 eV at +5, −0.12 eV at +4, −0.19 eV at +3, +0.02 eV at +2, −0.02 eV at +1, −0.09 eV at 0 and −0.07 eV at −1. HSE06 wasn't run in that cell, and its energies at those charges are given the same changes. Any other charge takes the change of the nearest one that was repeated.", "As the Fermi level rises through the gap, the defect's charge goes from +7 to −1. (+7/−1) lies 3.23 eV above the valence-band top and 0.53 eV below the conduction-band bottom. It takes more than one electron at once (negative U), and there the charge +6 lies 0.46 eV higher by a hydrogen-like estimate, +5 lies 0.94 eV higher by a hydrogen-like estimate, +4 lies 1.44 eV higher by a hydrogen-like estimate, +3 lies 1.09 eV higher, +2 lies 1.61 eV higher by a hydrogen-like estimate, +1 lies 1.39 eV higher and 0 lies 1.21 eV higher.", "Counting from the valence-band top, the study from r²SCAN's energies, in HSE06's gap of 3.77 eV on r²SCAN's structure, has (+7/−1) at 3.17 eV.", "At a charge of −1, it has 1 Ta at 2.42 Å, 2 Bi at 2.65 Å and 1 O at 2.94 Å, where O had 1 Ta at 1.87 Å, 2 Bi at 2.37 to 2.57 Å and 1 O at 3.08 Å, and lies 0.7 Å off the site. At a charge of +7, it has 4 O at 1.54 Å, where O had 1 Ta at 1.87 Å (of which 1 Ta is now 3.56 Å away), and lies 1.6 Å off the site, and one O atom has moved 3.0 Å towards the defect's site.", "The defect's own relaxation in HSE06 gained 0.38 eV at +7, 0.25 eV at +6, 0.23 eV at +5, 0.17 eV at +4, 0.13 eV at +3, 0.22 eV at +2, 0.18 eV at +1, 0.14 eV at 0 and 0.10 eV at −1.", "At a charge of +7 the correction for the cell's size is 0.6 eV. It takes the charge as a point, and hasn't been tested here at so high a charge, so what rests on that state is less sure than usual.", "The levels on the other sites are only for information, and are from r²SCAN's energies in the first supercell, counted from HSE06's valence-band top. On O3 it costs 4.83 eV more in mid-gap, and has (+7/+5) at 2.29 eV; (+5/−1) at 2.82 eV. On O1 it costs 9.48 eV more in mid-gap, and has (+3/+1) at 2.55 eV; (+1/−1) at 2.64 eV.", "In such a compound of Bi and Ta, HSE06's gap may be too wide as well as too narrow, and the levels' depths err with it.", "Only the nearest neighbours are listed, so longer bonds may be left out."], "on DD-RSH-CAM": ["Our DFT code then relaxed the perfect cell and nine of the defect's structures in DD-RSH-CAM, on the same lattice. The perfect cell's atoms moved by up to 0.13 Å, which gained 1.06 eV, and the defect's structures were given the same moves beforehand. The valence-band top and the gap of 4.43 eV are DD-RSH-CAM's by our DFT code for the crystal's own cell, whose atoms were relaxed likewise, but on a k-mesh and with its symmetry kept. That narrowed the gap by 0.03 eV. DD-RSH-CAM's share of exact exchange falls from 100% at short range to 19% at long range, which is the inverse of the crystal's electronic permittivity, and is half way between at 0.3 Å. Where a band edge is made of d levels whose shell isn't full, DD-RSH-CAM's gap can be far too wide: by 1 to 3 eV in the monoxides from MnO to NiO (Liu et al., 2020, J. Phys.: Condens. Matter 32, 015502). In our tests it is 0.7 eV too wide in TiO₂, whose shell is empty, and in LiCoO₂, whose cobalt has no moment, it is 6.5 eV where HSE06 gives 4.2.", "At each structure's end our DFT code searched for a lower electronic state, with the net spin free. The atoms were held in that search, so it can miss a state that is lower only once they have moved. For the states that count it found none more than 0.03 eV lower.", "With r²SCAN, VASP also relaxed the states that are stable or nearly so in a larger supercell, of 252 atoms whose images lie 15.1 Å apart, and corrected them likewise. That changed their energies by −0.28 eV at +7, −0.25 eV at +6, −0.16 eV at +5, −0.12 eV at +4, −0.19 eV at +3, +0.02 eV at +2, −0.02 eV at +1, −0.09 eV at 0 and −0.07 eV at −1. DD-RSH-CAM wasn't run in that cell, and its energies at those charges are given the same changes. Any other charge takes the change of the nearest one that was repeated.", "Its levels in DD-RSH-CAM aren't settled, since not every run finished soundly.", "Counting from the valence-band top, the study from r²SCAN's energies, in HSE06's gap of 3.8 eV, has (+7/−1) at 3.17 eV. That puts (+7/−1) 0.60 eV below HSE06's conduction-band bottom.", "These further numbers aren't settled. By DD-RSH-CAM's own states, at +7, +6, +5, +4, +3, +1 and −1, (+7/−1) lies 0.70 eV below the conduction-band bottom."]}, "run_times": ["HSE06 single point, with a search for lower states, in our DFT code (112 atoms): 852 s on 8 vCPUs (AMD EPYC).", "HSE06 relaxation, with a search for lower states, in our DFT code, 11 runs (112 atoms): 1,200 to 8,487 s each on 8 vCPUs (AMD EPYC, Intel Xeon).", "HSE06 band edges of the host in our DFT code (28 atoms): 61 s on 16 vCPUs (AMD EPYC).", "HSE06 relaxation of the host's own cell in our DFT code (28 atoms): 318 s on 8 vCPUs (AMD EPYC).", "HSE06 band edges of the host in our DFT code (28 atoms): 111 s on 8 vCPUs (AMD EPYC).", "DD-RSH-CAM single point, with a search for lower states, in our DFT code (112 atoms): 1,713 s on 8 vCPUs (AMD EPYC).", "DD-RSH-CAM relaxation, with a search for lower states, in our DFT code, 9 runs (112 atoms): 2,359 to 18,483 s each on 8 vCPUs (AMD EPYC, Intel Xeon).", "DD-RSH-CAM band edges of the host in our DFT code (28 atoms): 129 s on 16 vCPUs (AMD EPYC).", "DD-RSH-CAM relaxation of the host's own cell in our DFT code (28 atoms): 524 s on 8 vCPUs (AMD EPYC).", "DD-RSH-CAM band edges of the host in our DFT code (28 atoms): 783 s on 8 vCPUs (Intel Xeon).", "DD-RSH-CAM relaxation, with a search for lower states, in our DFT code, which ended unfinished, 2 runs: 21,603 to 21,605 s each on 8 vCPUs (Intel Xeon).", "HSE06 single point of a reference in our DFT code, 2 runs (2 to 4 atoms): 10 to 20 s each on 8 vCPUs (AMD EPYC).", "r²SCAN single point, with a search for lower states, in our DFT code, 3 runs (112 atoms): 153 to 394 s each on 8 vCPUs (AMD EPYC, Intel Xeon).", "r²SCAN single point of a reference in our DFT code, 2 runs (2 to 4 atoms): 3 to 9 s each on 8 vCPUs (AMD EPYC)."]}